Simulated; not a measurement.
{"formula": "Sc6Rh5Ag", "space_group": "Immm", "property": "Bader charges", "method": {"name": "r²SCAN, with Bader's analysis of the density", "program": "our DFT code", "known_error": "In our tests on over 100 crystals, our DFT code's and VASP's mean charges of an element differed by 0.01 e in the median, and by about 0.3 e at most, in perchlorates, where our DFT code's match a calculation with all the electrons."}, "notes": ["Sites are numbered by element in the order of the structure's list, and are given only where an element's atoms differ by 0.05 e or more.", "A Bader charge is not an oxidation state: in a salt it's usually smaller, and in an alloy it also counts how the atoms share the space.", "Our own script averages the atoms' charges, and gives any maximum of the density on a bond between two like atoms of a non-metal or metalloid to those atoms.", "Electrons between the atoms, as in an electride, count as an atom's unless the density has a maximum there."], "structure": {"cell": {"a": 4.608, "b": 6.425, "c": 13.829}, "sites": [["Sc", "4g", 0, 0.2415, 0], ["Sc", "8l", 0, 0.2537, 0.3295], ["Rh", "2b", 0, 0.5, 0.5], ["Rh", "4i", 0, 0, 0.1658], ["Rh", "4j", 0.5, 0, 0.3338], ["Ag", "2c", 0.5, 0.5, 0]], "relaxed_in": "r²SCAN", "starting_structure": "a calculated one from the Alexandria database"}, "values": {"mean_charges_e": {"Sc": 1.57, "Rh": -1.66, "Ag": -1.11}, "charges_of_unlike_sites_e": {"Rh1": -1.69, "Rh2": -1.61, "Rh3": -1.69}, "mean_basin_volumes_Å3": {"Sc": 10.4, "Rh": 24.0, "Ag": 22.4}}, "ground_state": {"method": "r²SCAN", "program": "our DFT code", "energy_above_hull_meV_per_atom": 26, "magnetic_order": "none"}, "run_times": {"this_property": ["Our DFT code, r²SCAN single point with Bader charges (12 atoms, 480 k-points): 16 s on 16 vCPUs (AMD EPYC)."]}}